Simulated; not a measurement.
{"formula": "Ti3Ni2Pd2Sb4", "space_group": "Pm", "property": "electric field gradients and quadrupole couplings", "method": {"name": "r²SCAN", "program": "our DFT code", "known_error": "In our tests on 74 crystals, 83 quadrupole couplings of various elements lay typically 10% from the measured ones, and within 25% four times in five, though small ones can be far off."}, "notes": ["The gradients are for atoms at rest. Vzz is the tensor's principal value of largest size. A coupling is the size of eQVzz/h, for the isotope's tabulated quadrupole moment Q (Stone, IAEA, INDC(NDS)-0833, 2021). A site's number counts its element's sites in the structure's order.", "Spin–orbit coupling is left out, which can move the gradients at and beside Sb. In our tests it moved some heavy elements' by next to nothing, and Bi's in Bi₂Se₃ by over half."], "caution": "Some of these results are doubtful; see the notes after them.", "values": {"sites": {"Ti1": {"Vzz_1e21_V_per_m2": -2.51, "asymmetry": 0.25, "isotope": "49Ti", "quadrupole_coupling_size_MHz": 15.0, "highest_NQR_line_MHz": 3.19}, "Ti2": {"Vzz_1e21_V_per_m2": -1.16, "asymmetry": 0.23, "isotope": "49Ti", "quadrupole_coupling_size_MHz": 6.95, "highest_NQR_line_MHz": 1.48}, "Ti3": {"Vzz_1e21_V_per_m2": 2.47, "asymmetry": 1.0, "isotope": "49Ti", "quadrupole_coupling_size_MHz": 14.7, "highest_NQR_line_MHz": 2.82}, "Ni1": {"Vzz_1e21_V_per_m2": 1.82, "asymmetry": 0.6, "isotope": "61Ni", "quadrupole_coupling_size_MHz": 7.12, "highest_NQR_line_MHz": 3.77}, "Ni2": {"Vzz_1e21_V_per_m2": 2.74, "asymmetry": 0.5, "isotope": "61Ni", "quadrupole_coupling_size_MHz": 10.7, "highest_NQR_line_MHz": 5.59}, "Pd1": {"Vzz_1e21_V_per_m2": -3.19, "asymmetry": 0.05, "isotope": "105Pd", "quadrupole_coupling_size_MHz": 51.0, "highest_NQR_line_MHz": 15.3}, "Pd2": {"Vzz_1e21_V_per_m2": 1.68, "asymmetry": 0.75, "isotope": "105Pd", "quadrupole_coupling_size_MHz": 26.9, "highest_NQR_line_MHz": 7.41}, "Sb1": {"Vzz_1e21_V_per_m2": -5.24, "asymmetry": 0.99, "isotope": "121Sb", "quadrupole_coupling_size_MHz": 68.8, "highest_NQR_line_MHz": 18.2}, "Sb2": {"Vzz_1e21_V_per_m2": -17.9, "asymmetry": 0.49, "Vzz_axis": "towards a neighbouring Ti", "isotope": "121Sb", "quadrupole_coupling_size_MHz": 236, "highest_NQR_line_MHz": 67.8}, "Sb3": {"Vzz_1e21_V_per_m2": 15.8, "asymmetry": 0.28, "Vzz_axis": "along c (towards a neighbouring Pd)", "isotope": "121Sb", "quadrupole_coupling_size_MHz": 207, "highest_NQR_line_MHz": 61.1}, "Sb4": {"Vzz_1e21_V_per_m2": 7.42, "asymmetry": 0.44, "Vzz_axis": "at 41° to its shortest bond (to Ni)", "isotope": "121Sb", "quadrupole_coupling_size_MHz": 97.5, "highest_NQR_line_MHz": 28.2}}}, "structure": {"cell": {"a": 6.66, "b": 4.019, "c": 7.555, "beta": 90.54}, "sites": [["Ti", "1a", 0, 0, 0], ["Ti", "1a", 0.4758, 0, 0.9179], ["Ti", "1b", 0.557, 0.5, 0.4929], ["Ni", "1a", 0.4134, 0, 0.2603], ["Ni", "1b", 0.6269, 0.5, 0.1464], ["Pd", "1a", 0.8809, 0, 0.6364], ["Pd", "1b", 0.1716, 0.5, 0.777], ["Sb", "1a", 0.281, 0, 0.5724], ["Sb", "1a", 0.7932, 0, 0.3023], ["Sb", "1b", 0.2472, 0.5, 0.1279], ["Sb", "1b", 0.7536, 0.5, 0.8327]], "relaxed_in": "r²SCAN", "starting_structure": "a calculated one from the Open Quantum Materials Database"}, "ground_state": {"method": "r²SCAN", "program": "our DFT code", "energy_above_hull_meV_per_atom": 134, "magnetic_order": "none"}, "notes_on_the_results": {"notes": ["By Löwdin's projections, Sb2's p orbital along the axis of Vzz holds 1.33 electrons, and the two across it 1.20 each on average; Sb3's p orbital along the axis of Vzz holds 1.18 electrons, and the two across it 1.28 each on average; Sb4's p orbital along the axis of Vzz holds 1.25 electrons, and the two across it 1.30 each on average. These counts move charge from anions to cations, so they compare only between sites with like neighbours, and to about 0.03 electron. In our tests an imbalance of under 0.2 electron followed the gradient poorly.", "The gradient at Pd1 and Pd2 is what is left of large parts that cancel. In our repeats of gradients over 0.3 × 10²¹ V/m² that passed our other checks, our DFT code's and VASP's sizes differed by over a quarter at 3 of 36 sites of Pd and 12 of 55 of Pt.", "The gradient at Ni1 and Ni2 is less sure than the known error says. In our repeats of gradients over 0.3 × 10²¹ V/m² that passed our other checks, our DFT code's and VASP's sizes differed by over a quarter at 17 of 48 sites of Ni and 12 of 44 of Ir, against 4% of all others.", "At Ti1, Ti2, Ti3, Ni1, Ni2, Pd1 and Pd2, a coarser mesh of k-points may change the gradient by up to a quarter, or by 0.04 × 10²¹ V/m² where it is small.", "Where the asymmetry is near 1, Vzz's sign and axis say little."]}, "run_times": {"this_property": ["Our DFT code, r²SCAN single point with electric field gradients, 2 runs (11 atoms): 25 s (450 k-points) and 48 s (924 k-points) on 16 vCPUs (AMD EPYC).", "Our DFT code, r²SCAN single point (11 atoms, 450 k-points): 56 s on 16 vCPUs (AMD EPYC).", "Together these used 34 vCPU-minutes."]}}